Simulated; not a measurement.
{"formula": "C6H3KN2O4", "space_group": "Cc", "property": "Raman spectrum", "method": {"name": "harmonic modes at Γ, from force constants by displacements in r²SCAN+rVV10, and Born charges and Raman tensors by perturbation theory in r²SCAN, with Placzek's formula for a powder's areas at 532 nm and 300 K, off resonance", "program": "The DFT code, with our own scripts for the modes, their symmetries and their areas", "known_error": "In our tests on 40 insulators, half of 110 measured Raman lines were met within 1.4%, and nine in ten within 7%; the line of largest area was the one that is measured strongest in 8 of 10 crystals (whose spectra we took from memory), and no efficiency was set against a measured one."}, "notes": ["Strongest means of largest area. Widths aren't calculated, and a narrow line may stand taller.", "Only a few kinds of bond are examined in naming a mode's motion, so it may also stretch others.", "Polar modes are given at their transverse frequencies, with only the Raman area that is scattered within about 15 cm⁻¹ of those. Their longitudinal and oblique waves scatter at other frequencies, and are left out of the lines, the total and the shares.", "Stability away from Γ wasn't calculated.", "The remaining notes are on the crystal's structure and ground state.", "The gap in r²SCAN+rVV10 is typically 20 to 30% too narrow, by our tests."], "caution": "Some of these results are doubtful; see the notes after them.", "structure": {"cell": {"a": 4.207, "b": 12.348, "c": 13.736, "beta": 91.99}, "sites": [["K", "4a", 0, -0.0004, 0], ["C", "4a", -0.0008, 0.4406, 0.7489], ["C", "4a", 0.0984, 0.2716, 0.1069], ["C", "4a", 0.1803, 0.2838, 0.8161], ["C", "4a", 0.3156, 0.216, 0.1814], ["C", "4a", 0.3964, 0.2276, 0.8904], ["C", "4a", 0.4977, 0.2753, 0.2488], ["O", "4a", 0.0656, 0.2064, 0.4429], ["O", "4a", 0.0902, 0.3714, 0.1021], ["O", "4a", 0.4045, 0.128, 0.8956], ["O", "4a", 0.4308, 0.2942, 0.5544], ["N", "4a", 0.1784, 0.3919, 0.8177], ["N", "4a", 0.3193, 0.1078, 0.1801], ["H", "4a", -0.0001, 0.4718, 0.2488], ["H", "4a", 0.244, 0.2497, 0.4975], ["H", "4a", 0.4973, 0.363, 0.2487]], "relaxed_in": "r²SCAN+rVV10", "starting_structure": "a measured one from the Crystallography Open Database"}, "values": {"lines_allowed_by_symmetry": 93, "strongest_line_cm-1": 1433, "strongest_line_percent_of_area": 19, "strongest_line_efficiency_1e-9_per_cm_per_sr": 120, "total_efficiency_1e-9_per_cm_per_sr": 630, "lines": [{"frequency_cm-1": 24, "symmetry": "A′", "area_percent_of_strongest": null, "kinetic_energy_and_motion": "K 56%, O 28%"}, {"frequency_cm-1": 41, "symmetry": "A″", "area_percent_of_strongest": null, "kinetic_energy_and_motion": "K 91%"}, {"frequency_cm-1": 55, "symmetry": "A″", "area_percent_of_strongest": "<1", "kinetic_energy_and_motion": "K 46%, O 38%"}, {"frequency_cm-1": 59, "symmetry": "A′", "area_percent_of_strongest": 1, "kinetic_energy_and_motion": "K 47%, O 27%"}, {"frequency_cm-1": 65, "symmetry": "A″", "area_percent_of_strongest": 30, "kinetic_energy_and_motion": "C 52%, N 38%"}, {"frequency_cm-1": 70, "symmetry": "A′", "area_percent_of_strongest": 8, "kinetic_energy_and_motion": "K 36%, C 27%, O 20%"}, {"frequency_cm-1": 75, "symmetry": "A′", "area_percent_of_strongest": 8, "kinetic_energy_and_motion": "K 32%, C 26%, O 25%"}, {"frequency_cm-1": 93, "symmetry": "A″", "area_percent_of_strongest": "<1", "kinetic_energy_and_motion": "K 54%, O 35%"}, {"frequency_cm-1": 102, "symmetry": "A′", "area_percent_of_strongest": "<1", "kinetic_energy_and_motion": "O 39%, C 22%, N 20%"}, {"frequency_cm-1": 105, "symmetry": "A″", "area_percent_of_strongest": 5, "kinetic_energy_and_motion": "O 82%"}, {"frequency_cm-1": 117, "symmetry": "A′", "area_percent_of_strongest": 40, "kinetic_energy_and_motion": "O 76%"}, {"frequency_cm-1": 129, "symmetry": "A″", "area_percent_of_strongest": 70, "kinetic_energy_and_motion": "O 60%, C 28%"}, {"frequency_cm-1": 131, "symmetry": "A″", "area_percent_of_strongest": 4, "kinetic_energy_and_motion": "O 54%, K 29%"}, {"frequency_cm-1": 139, "symmetry": "A′", "area_percent_of_strongest": 26, "kinetic_energy_and_motion": "O 70%, C 23%"}, {"frequency_cm-1": 153, "symmetry": "A′", "area_percent_of_strongest": "<1", "kinetic_energy_and_motion": "O 74%"}, {"frequency_cm-1": 155, "symmetry": "A″", "area_percent_of_strongest": 18, "kinetic_energy_and_motion": "O 51%, C 38%"}, {"frequency_cm-1": 170, "symmetry": "A″", "area_percent_of_strongest": "<1", "kinetic_energy_and_motion": "O 68%"}, {"frequency_cm-1": 178, "symmetry": "A′", "area_percent_of_strongest": "<1", "kinetic_energy_and_motion": "C 56%, K 16%, O 15%"}, {"frequency_cm-1": 179, "symmetry": "A″", "area_percent_of_strongest": "<1", "kinetic_energy_and_motion": "C 39%, N 29%, O 28%"}, {"frequency_cm-1": 192, "symmetry": "A′", "area_percent_of_strongest": "<1", "kinetic_energy_and_motion": "K 40%, O 27%, C 25%"}, {"frequency_cm-1": 204, "symmetry": "A″", "area_percent_of_strongest": "<1", "kinetic_energy_and_motion": "O 34%, K 29%, N 28%"}, {"frequency_cm-1": 210, "symmetry": "A″", "area_percent_of_strongest": 3, "kinetic_energy_and_motion": "O 37%, C 26%, N 25%"}, {"frequency_cm-1": 211, "symmetry": "A″", "area_percent_of_strongest": 4, "kinetic_energy_and_motion": "O 39%, C 35%, N 17%"}, {"frequency_cm-1": 218, "symmetry": "A′", "area_percent_of_strongest": 14, "kinetic_energy_and_motion": "N 61%, O 25%"}, {"frequency_cm-1": 229, "symmetry": "A′", "area_percent_of_strongest": 4, "kinetic_energy_and_motion": "O 84%"}, {"frequency_cm-1": 254, "symmetry": "A′", "area_percent_of_strongest": "<1", "kinetic_energy_and_motion": "O 57%, C 15%"}, {"frequency_cm-1": 338, "symmetry": "A″", "area_percent_of_strongest": "<1", "kinetic_energy_and_motion": "O 66%, C 22%"}, {"frequency_cm-1": 349, "symmetry": "A″", "area_percent_of_strongest": 1, "kinetic_energy_and_motion": "O 43%, C 29%, N 25%"}, {"frequency_cm-1": 354, "symmetry": "A′", "area_percent_of_strongest": "<1", "kinetic_energy_and_motion": "C 32%, H 29%, N 20%"}, {"frequency_cm-1": 400, "symmetry": "A″", "area_percent_of_strongest": 1, "kinetic_energy_and_motion": "C 55%, H 28%"}, {"frequency_cm-1": 409, "symmetry": "A′", "area_percent_of_strongest": "<1", "kinetic_energy_and_motion": "C 47%, H 25%, N 18%"}, {"frequency_cm-1": 457, "symmetry": "A′", "area_percent_of_strongest": 4, "kinetic_energy_and_motion": "O 44%, C 30%, N 16%"}, {"frequency_cm-1": 478, "symmetry": "A′", "area_percent_of_strongest": 1, "kinetic_energy_and_motion": "O 38%, C 32%, N 15%"}, {"frequency_cm-1": 478, "symmetry": "A″", "area_percent_of_strongest": "<1", "kinetic_energy_and_motion": "C 51%, O 28%, N 19%"}, {"frequency_cm-1": 504, "symmetry": "A′", "area_percent_of_strongest": 4, "kinetic_energy_and_motion": "C 67%, N 22%"}, {"frequency_cm-1": 504, "symmetry": "A″", "area_percent_of_strongest": "<1", "kinetic_energy_and_motion": "C 40%, O 36%, N 19%"}, {"frequency_cm-1": 507, "symmetry": "A″", "area_percent_of_strongest": "<1", "kinetic_energy_and_motion": "C 47%, O 37%"}, {"frequency_cm-1": 592, "symmetry": "A′", "area_percent_of_strongest": "<1", "kinetic_energy_and_motion": "O 54%, C 19%, N 16%"}, {"frequency_cm-1": 649, "symmetry": "A″", "area_percent_of_strongest": "<1", "kinetic_energy_and_motion": "O 42%, C 28%, N 26%"}, {"frequency_cm-1": 682, "symmetry": "A′", "area_percent_of_strongest": "<1", "kinetic_energy_and_motion": "O 47%, C 42%"}, {"frequency_cm-1": 705, "symmetry": "A′", "area_percent_of_strongest": "<1", "kinetic_energy_and_motion": "C 60%, N 16%"}, {"frequency_cm-1": 714, "symmetry": "A″", "area_percent_of_strongest": "<1", "kinetic_energy_and_motion": "C 52%, O 26%, N 16%"}, {"frequency_cm-1": 717, "symmetry": "A′", "area_percent_of_strongest": "<1", "kinetic_energy_and_motion": "C 47%, O 27%, N 16%"}, {"frequency_cm-1": 719, "symmetry": "A″", "area_percent_of_strongest": 2, "kinetic_energy_and_motion": "C 65%, N 16%"}, {"frequency_cm-1": 769, "symmetry": "A′", "area_percent_of_strongest": 7, "kinetic_energy_and_motion": "O 42%, C 37%"}, {"frequency_cm-1": 785, "symmetry": "A″", "area_percent_of_strongest": "<1", "kinetic_energy_and_motion": "O 65%, C 26%"}, {"frequency_cm-1": 821, "symmetry": "A″", "area_percent_of_strongest": "<1", "kinetic_energy_and_motion": "C 43%, O 40%"}, {"frequency_cm-1": 823, "symmetry": "A″", "area_percent_of_strongest": "<1", "kinetic_energy_and_motion": "C 85%"}, {"frequency_cm-1": 824, "symmetry": "A′", "area_percent_of_strongest": "<1", "kinetic_energy_and_motion": "C 57%, H 21%, N 19%"}, {"frequency_cm-1": 826, "symmetry": "A″", "area_percent_of_strongest": "<1", "kinetic_energy_and_motion": "C 59%, H 21%, N 17%"}, {"frequency_cm-1": 833, "symmetry": "A′", "area_percent_of_strongest": 2, "kinetic_energy_and_motion": "C 90%"}, {"frequency_cm-1": 857, "symmetry": "A′", "area_percent_of_strongest": 17, "kinetic_energy_and_motion": "O 64%, C 30%"}, {"frequency_cm-1": 899, "symmetry": "A′", "area_percent_of_strongest": "<1", "kinetic_energy_and_motion": "C 41%, O 33%, N 17%"}, {"frequency_cm-1": 916, "symmetry": "A″", "area_percent_of_strongest": "<1", "kinetic_energy_and_motion": "C 38%, O 38%, N 16%"}, {"frequency_cm-1": 943, "symmetry": "A″", "area_percent_of_strongest": "<1", "kinetic_energy_and_motion": "H 54%, C 45%"}, {"frequency_cm-1": 943, "symmetry": "A′", "area_percent_of_strongest": "<1", "kinetic_energy_and_motion": "H 55%, C 44%"}, {"frequency_cm-1": 987, "symmetry": "A″", "area_percent_of_strongest": "<1", "kinetic_energy_and_motion": "H 69%, C 29%"}, {"frequency_cm-1": 987, "symmetry": "A′", "area_percent_of_strongest": "<1", "kinetic_energy_and_motion": "H 69%, C 29%"}, {"frequency_cm-1": 990, "symmetry": "A″", "area_percent_of_strongest": "<1", "kinetic_energy_and_motion": "H 66%, O 17%"}, {"frequency_cm-1": 1010, "symmetry": "A′", "area_percent_of_strongest": 38, "kinetic_energy_and_motion": "N 66%, C 31%"}, {"frequency_cm-1": 1011, "symmetry": "A″", "area_percent_of_strongest": "<1", "kinetic_energy_and_motion": "N 64%, C 29%"}, {"frequency_cm-1": 1098, "symmetry": "A′", "area_percent_of_strongest": "<1", "kinetic_energy_and_motion": "H 65%, C 21%"}, {"frequency_cm-1": 1101, "symmetry": "A″", "area_percent_of_strongest": "<1", "kinetic_energy_and_motion": "H 64%, C 22%"}, {"frequency_cm-1": 1222, "symmetry": "A″", "area_percent_of_strongest": "<1", "kinetic_energy_and_motion": "C 78%, O 16%"}, {"frequency_cm-1": 1227, "symmetry": "A′", "area_percent_of_strongest": 14, "kinetic_energy_and_motion": "C 77%, O 17%"}, {"frequency_cm-1": 1260, "symmetry": "A′", "area_percent_of_strongest": "<1", "kinetic_energy_and_motion": "C 63%, N 33%"}, {"frequency_cm-1": 1264, "symmetry": "A″", "area_percent_of_strongest": "<1", "kinetic_energy_and_motion": "C 64%, N 34%"}, {"frequency_cm-1": 1288, "symmetry": "A′", "area_percent_of_strongest": "<1", "kinetic_energy_and_motion": "H 94%"}, {"frequency_cm-1": 1301, "symmetry": "A″", "area_percent_of_strongest": "<1", "kinetic_energy_and_motion": "H 91%"}, {"frequency_cm-1": 1319, "symmetry": "A″", "area_percent_of_strongest": "<1", "kinetic_energy_and_motion": "C 53%, N 29%"}, {"frequency_cm-1": 1321, "symmetry": "A′", "area_percent_of_strongest": 2, "kinetic_energy_and_motion": "C 50%, N 23%, H 17%"}, {"frequency_cm-1": 1323, "symmetry": "A″", "area_percent_of_strongest": 1, "kinetic_energy_and_motion": "H 50%, C 35%"}, {"frequency_cm-1": 1323, "symmetry": "A′", "area_percent_of_strongest": "<1", "kinetic_energy_and_motion": "C 41%, H 37%"}, {"frequency_cm-1": 1396, "symmetry": "A′", "area_percent_of_strongest": 1, "kinetic_energy_and_motion": "C 50%, O 30%, H 16%"}, {"frequency_cm-1": 1408, "symmetry": "A″", "area_percent_of_strongest": "<1", "kinetic_energy_and_motion": "C 58%, O 31%"}, {"frequency_cm-1": 1426, "symmetry": "A″", "area_percent_of_strongest": "<1", "kinetic_energy_and_motion": "C 66%, O 23%"}, {"frequency_cm-1": 1433, "symmetry": "A′", "area_percent_of_strongest": 100, "kinetic_energy_and_motion": "C 75%, O 22%"}, {"frequency_cm-1": 1486, "symmetry": "A′", "area_percent_of_strongest": "<1", "kinetic_energy_and_motion": "H 50%, C 40%"}, {"frequency_cm-1": 1487, "symmetry": "A″", "area_percent_of_strongest": "<1", "kinetic_energy_and_motion": "H 48%, C 42%"}, {"frequency_cm-1": 1563, "symmetry": "A′", "area_percent_of_strongest": 2, "kinetic_energy_and_motion": "C 64%, N 32%"}, {"frequency_cm-1": 1564, "symmetry": "A″", "area_percent_of_strongest": "<1", "kinetic_energy_and_motion": "C 63%, N 32%"}, {"frequency_cm-1": 1575, "symmetry": "A′", "area_percent_of_strongest": "<1", "kinetic_energy_and_motion": "H 74%, C 20%"}, {"frequency_cm-1": 1580, "symmetry": "A″", "area_percent_of_strongest": "<1", "kinetic_energy_and_motion": "H 77%, C 18%"}, {"frequency_cm-1": 1606, "symmetry": "A″", "area_percent_of_strongest": 11, "kinetic_energy_and_motion": "C 83%"}, {"frequency_cm-1": 1607, "symmetry": "A′", "area_percent_of_strongest": "<1", "kinetic_energy_and_motion": "C 80%"}, {"frequency_cm-1": 1666, "symmetry": "A″", "area_percent_of_strongest": 4, "kinetic_energy_and_motion": "C 69%, O 30%"}, {"frequency_cm-1": 1676, "symmetry": "A′", "area_percent_of_strongest": 20, "kinetic_energy_and_motion": "C 71%, O 28%"}, {"frequency_cm-1": 1749, "symmetry": "A′", "area_percent_of_strongest": "<1", "kinetic_energy_and_motion": "C 56%, O 24%, H 20%"}, {"frequency_cm-1": 1766, "symmetry": "A″", "area_percent_of_strongest": "<1", "kinetic_energy_and_motion": "C 55%, O 23%, H 21%"}, {"frequency_cm-1": 3201, "symmetry": "A′", "area_percent_of_strongest": 21, "kinetic_energy_and_motion": "H 92%; stretches C–H"}, {"frequency_cm-1": 3201, "symmetry": "A″", "area_percent_of_strongest": "<1", "kinetic_energy_and_motion": "H 92%; stretches C–H"}, {"frequency_cm-1": 3210, "symmetry": "A′", "area_percent_of_strongest": 32, "kinetic_energy_and_motion": "H 92%; stretches C–H"}, {"frequency_cm-1": 3210, "symmetry": "A″", "area_percent_of_strongest": "<1", "kinetic_energy_and_motion": "H 92%; stretches C–H"}], "optical_modes_by_where_symmetry_allows_them": {"Raman and infrared": "46A′ + 47A″"}, "mean_electronic_permittivity": 2.65}, "ground_state": {"method": "r²SCAN+rVV10", "program": "dft", "energy_above_hull_meV_per_atom": 185, "magnetic_order": "none"}, "notes_on_the_results": {"notes": ["Its lines under 50 cm⁻¹ aren't counted among the strongest, in the shares or in the efficiencies. They lie close to the laser's own line, and their areas go nearly as the inverse square of an unsure frequency. As calculated, and in percent of the strongest line above 50 cm⁻¹, those areas are 3 at 24 and under 1 at 41 cm⁻¹.", "The line at 129 cm⁻¹ is 70% as strong as the strongest, so the calculation's error could make them change places.", "In the vibration at 1433 cm⁻¹, with the largest move of an atom taken as 0.1 Å, the first-order changes of length include +0.02 to +0.04 Å for O–H (1.17 to 1.22 Å long, and changing most at 1.17), −0.12 to −0.03 Å for C–O (1.23 to 1.29 Å long, and changing most at 1.28), −0.03 to +0.02 Å for C–N (1.33 to 1.34 Å long), −0.05 to +0.16 Å for C–C (1.39 to 1.51 Å long, and changing most at 1.51) and +0.01 to +0.03 Å for K–O (2.67 to 2.76 Å long, and changing most at 2.67).", "For the three strongest lines above 50 cm⁻¹, the sites with at least 15% of the kinetic energy are: C2 (29%) and C5 (21%) in the A′ line at 1433 cm⁻¹; O2 (36%) and O3 (18%) in the A″ line at 129 cm⁻¹; O1 (33%) and O4 (27%) in the A′ line at 117 cm⁻¹. An element's sites are numbered in the structure's order.", "With a least direct gap of only 2.72 eV in r²SCAN+rVV10, the Raman strengths are rough, and in our test a gap of 1.2 eV gave ZnO the wrong strongest line. They grow fast as a gap narrows, so any error in the gap shows in them, and a laser of 2.33 eV that is near the real gap, or above it, gives other strengths, by resonance."]}, "run_times": {"this_property": ["r²SCAN+rVV10 finite-difference Γ-point phonons with their ground state (32 atoms, 48 k-points): 8.1 min on 16 vCPUs (AMD EPYC).", "r²SCAN DFPT permittivity and Born charges with their ground state (32 atoms, 48 k-points, further k-points of its own for the field's response): 21 s on 16 vCPUs (AMD EPYC).", "r²SCAN DFPT Raman tensors and χ⁽²⁾ with their ground state (32 atoms, 24 k-points, further k-points of its own for the field's response): 85 s on 16 vCPUs (Intel Xeon).", "Together these used 2.6 vCPU-hours."]}}